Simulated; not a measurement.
{"series": "Wet etching of Sn(OH)₃–OSn(OH)₂CH₃, with 3 further water molecules", "what_changes": "the etchant", "about": "These values are gathered from the members' own records, and the series may have further members that aren't given here. A pair of members is compared in the methods that have both. The methods disagree on it if two put it in opposite orders, each by more than any stated margin, and it's otherwise too close to tell if one is within that margin. Signs are counted likewise. A percentage is null where the mean size is within the margin. Agreement between methods doesn't show that they're right.", "quantities": [{"quantity": "the free-energy barrier at 25 °C, in kJ/mol, as the largest rise from the separate reactants, their complex or an intermediate", "methods_and_checks": ["Each cluster is a free molecule, whose name gives the bond that breaks after a dash, or as atoms 1 and 2 of its SMILES, and one step's rate isn't a film's etch rate. The functionals' values are def2-TZVPD single points by PySCF 2.15.1, in SMD water unless another continuum is named, on B3LYP-D4's structures, which a learned potential proposed, and with B3LYP-D4's vibrations. Any CCSD(T) is Psi4 1.11's DLPNO, with MP2's correction to the basis limit and ωB97M-V's solvation. The separate reactants are the cluster alone, and the etchant with its waters, each at 1 mol/L but for water, which is pure. Every method's barrier is along the path whose top is the lowest found by ωB97M-V, though it may start from a minimum beside that path, and every method's highest free energy is on that same path, which needn't be the lowest by the other methods. These calculations missed their check against measurements. ωB97M-V's barriers are 13 kJ/mol (17%) off on average for molecules in water, and order 49 of 53 clearly different pairs rightly, but its differences are about as far off as the measured ones are large. Against films' etch rates it's 27 kJ/mol (30%) off for Si, Ge and their compounds, and 44 (54%) too low for metals' oxides. It orders only 24 of 35 clear pairs of films rightly, and wrongly makes nitride faster than silica in dilute HF, and Ge slower than Si in H₂O₂.", "A metal starts with at most four neighbours here, fewer than it has in many solids, and so may react far more easily than its film. Its levels include its uptake of water, which is taken to be fast, so they aren't like for like with a nonmetal's. It can take up only the case's own few waters, which it shares with any second metal, so it may still have too few.", {"for": ["OH⁻", "H₃O⁺ (hydrolysis)"], "about": "Water's own path also runs in such a bath, so a barrier above water's doesn't mean that this etchant slows the step."}, {"for": ["HF with H₃O⁺", "HCl"], "about": "The etchant's parts start together, and the cost of bringing them together from a dilute bath is left out."}], "members": [{"member": "water", "note": "Hydrolysis.", "ωB97M-V": 40.8, "PBE0-D3(BJ)": 35.2, "r²SCAN-D4": 39.9, "LC-ωPBE-D3(BJ)": 39.7, "ωB97M-V in C-PCM": 40.0}, {"member": "OH⁻", "note": "Hydrolysis.", "ωB97M-V": 35.6, "PBE0-D3(BJ)": 32.9, "r²SCAN-D4": 35.0, "LC-ωPBE-D3(BJ)": 36.1, "ωB97M-V in C-PCM": 39.2}, {"member": "H₃O⁺ (hydrolysis)", "note": "Hydrolysis.", "ωB97M-V": 35.0, "PBE0-D3(BJ)": 21.8, "r²SCAN-D4": 31.6, "LC-ωPBE-D3(BJ)": 30.3, "ωB97M-V in C-PCM": 39.5}, {"member": "HF", "note": "Binding first.", "ωB97M-V": 38.0, "PBE0-D3(BJ)": 36.6, "r²SCAN-D4": 38.1, "LC-ωPBE-D3(BJ)": 36.9, "ωB97M-V in C-PCM": 37.0}, {"member": "F⁻", "note": "Binding first.", "ωB97M-V": 40.5, "PBE0-D3(BJ)": 37.0, "r²SCAN-D4": 42.0, "LC-ωPBE-D3(BJ)": 42.3, "ωB97M-V in C-PCM": 40.9}, {"member": "HF₂⁻", "note": "Binding first.", "ωB97M-V": 42.8, "PBE0-D3(BJ)": 42.4, "r²SCAN-D4": 43.8, "LC-ωPBE-D3(BJ)": 47.2, "ωB97M-V in C-PCM": 48.5}, {"member": "HF with H₃O⁺", "note": "Binding first. Its zero leaves out the coming together of HF and H₃O⁺ from a dilute bath, whose free energy is +21 kJ/mol by ωB97M-V at 1 mol/L, from three waters round each.", "ωB97M-V": 48.3, "PBE0-D3(BJ)": 37.6, "r²SCAN-D4": 48.4, "LC-ωPBE-D3(BJ)": 46.3, "ωB97M-V in C-PCM": 53.9}, {"member": "H₃PO₄", "note": "Binding first. Its record lists a doubt.", "ωB97M-V": 44.1, "PBE0-D3(BJ)": 36.9, "r²SCAN-D4": 41.3, "LC-ωPBE-D3(BJ)": 43.2, "ωB97M-V in C-PCM": 51.1}, {"member": "HCl", "note": "Binding first. Its zero leaves out the coming together of Cl⁻ and H₃O⁺ from a dilute bath, whose free energy is +22 kJ/mol by ωB97M-V at 1 mol/L, from three waters round each.", "ωB97M-V": 35.5, "PBE0-D3(BJ)": 34.5, "r²SCAN-D4": 33.5, "LC-ωPBE-D3(BJ)": 34.2, "ωB97M-V in C-PCM": 34.0}, {"member": "H₂O₂, keeping its O–O bond", "note": "Binding first.", "ωB97M-V": 46.3, "PBE0-D3(BJ)": 43.5, "r²SCAN-D4": 43.6, "LC-ωPBE-D3(BJ)": 47.1, "ωB97M-V in C-PCM": 44.3}], "agreement": {"margin": 4.0, "all methods": {"on_each_member's_sign": {"agree": 10, "disagree": 0}, "on_each_pair's_order": {"agree": 11, "disagree": 4, "too_close_to_tell": 30}}, "PBE0-D3(BJ) against ωB97M-V": {"on_each_member's_sign": {"agree": 10, "disagree": 0}, "on_each_pair's_order": {"agree": 16, "disagree": 1, "too_close_to_tell": 28}, "mean_difference": -4.85, "mean_absolute_difference_as_percent_of_the_mean_size": 11.9, "mean_absolute_difference_in_changes_between_members_as_percent_of_their_mean_size": 87.7}, "r²SCAN-D4 against ωB97M-V": {"on_each_member's_sign": {"agree": 10, "disagree": 0}, "on_each_pair's_order": {"agree": 25, "disagree": 0, "too_close_to_tell": 20}, "mean_difference": -0.97, "mean_absolute_difference_as_percent_of_the_mean_size": 3.7, "mean_absolute_difference_in_changes_between_members_as_percent_of_their_mean_size": 36.2}, "LC-ωPBE-D3(BJ) against ωB97M-V": {"on_each_member's_sign": {"agree": 10, "disagree": 0}, "on_each_pair's_order": {"agree": 24, "disagree": 0, "too_close_to_tell": 21}, "mean_difference": -0.36, "mean_absolute_difference_as_percent_of_the_mean_size": 4.6, "mean_absolute_difference_in_changes_between_members_as_percent_of_their_mean_size": 49.1}, "ωB97M-V in C-PCM against ωB97M-V": {"on_each_member's_sign": {"agree": 10, "disagree": 0}, "on_each_pair's_order": {"agree": 22, "disagree": 0, "too_close_to_tell": 23}, "mean_difference": 2.15, "mean_absolute_difference_as_percent_of_the_mean_size": 7.9, "mean_absolute_difference_in_changes_between_members_as_percent_of_their_mean_size": 72.7}}}, {"quantity": "the path's highest free energy above the separate reactants at 25 °C, in kJ/mol", "methods_and_checks": ["Each cluster is a free molecule, whose name gives the bond that breaks after a dash, or as atoms 1 and 2 of its SMILES, and one step's rate isn't a film's etch rate. The functionals' values are def2-TZVPD single points by PySCF 2.15.1, in SMD water unless another continuum is named, on B3LYP-D4's structures, which a learned potential proposed, and with B3LYP-D4's vibrations. Any CCSD(T) is Psi4 1.11's DLPNO, with MP2's correction to the basis limit and ωB97M-V's solvation. The separate reactants are the cluster alone, and the etchant with its waters, each at 1 mol/L but for water, which is pure. Every method's barrier is along the path whose top is the lowest found by ωB97M-V, though it may start from a minimum beside that path, and every method's highest free energy is on that same path, which needn't be the lowest by the other methods. These calculations missed their check against measurements. ωB97M-V's barriers are 13 kJ/mol (17%) off on average for molecules in water, and order 49 of 53 clearly different pairs rightly, but its differences are about as far off as the measured ones are large. Against films' etch rates it's 27 kJ/mol (30%) off for Si, Ge and their compounds, and 44 (54%) too low for metals' oxides. It orders only 24 of 35 clear pairs of films rightly, and wrongly makes nitride faster than silica in dilute HF, and Ge slower than Si in H₂O₂.", "A metal starts with at most four neighbours here, fewer than it has in many solids, and so may react far more easily than its film. Its levels include its uptake of water, which is taken to be fast, so they aren't like for like with a nonmetal's. It can take up only the case's own few waters, which it shares with any second metal, so it may still have too few.", {"for": ["OH⁻", "H₃O⁺ (hydrolysis)"], "about": "Water's own path also runs in such a bath, so a barrier above water's doesn't mean that this etchant slows the step."}, {"for": ["HF with H₃O⁺", "HCl"], "about": "The etchant's parts start together, and the cost of bringing them together from a dilute bath is left out."}], "members": [{"member": "water", "ωB97M-V": -8.9, "PBE0-D3(BJ)": -1.3, "r²SCAN-D4": -21.6, "LC-ωPBE-D3(BJ)": -3.5, "ωB97M-V in C-PCM": -13.8}, {"member": "OH⁻", "ωB97M-V": -66.0, "PBE0-D3(BJ)": -47.1, "r²SCAN-D4": -70.5, "LC-ωPBE-D3(BJ)": -54.9, "ωB97M-V in C-PCM": -77.4}, {"member": "H₃O⁺ (hydrolysis)", "ωB97M-V": -30.9, "PBE0-D3(BJ)": -22.7, "r²SCAN-D4": -39.0, "LC-ωPBE-D3(BJ)": -26.9, "ωB97M-V in C-PCM": -30.7}, {"member": "HF", "ωB97M-V": -19.6, "r²SCAN-D4": -26.7, "LC-ωPBE-D3(BJ)": -13.7, "ωB97M-V in C-PCM": -27.3}, {"member": "F⁻", "ωB97M-V": -8.4, "PBE0-D3(BJ)": 1.1, "r²SCAN-D4": -20.5, "LC-ωPBE-D3(BJ)": -0.3, "ωB97M-V in C-PCM": -29.9}, {"member": "HF₂⁻", "ωB97M-V": -7.4, "PBE0-D3(BJ)": 5.5, "r²SCAN-D4": -28.3, "LC-ωPBE-D3(BJ)": -0.4, "ωB97M-V in C-PCM": -23.3}, {"member": "HF with H₃O⁺", "ωB97M-V": -55.4, "PBE0-D3(BJ)": -35.4, "r²SCAN-D4": -56.7, "LC-ωPBE-D3(BJ)": -47.2}, {"member": "H₃PO₄", "ωB97M-V": -34.9, "PBE0-D3(BJ)": -24.6, "r²SCAN-D4": -48.7, "LC-ωPBE-D3(BJ)": -31.8, "ωB97M-V in C-PCM": -37.9}, {"member": "HCl", "ωB97M-V": -44.0, "PBE0-D3(BJ)": -23.6, "r²SCAN-D4": -45.7, "LC-ωPBE-D3(BJ)": -33.7, "ωB97M-V in C-PCM": -54.6}, {"member": "H₂O₂, keeping its O–O bond", "ωB97M-V": -6.1, "PBE0-D3(BJ)": 2.0, "r²SCAN-D4": -23.7, "LC-ωPBE-D3(BJ)": 0.3, "ωB97M-V in C-PCM": -12.8}]}, {"quantity": "the free energy of the whole reaction with the neutral reagent, between separate molecules with no explicit water at 25 °C, in kJ/mol", "methods_and_checks": ["Each cluster is a free molecule, whose name gives the bond that breaks after a dash, or as atoms 1 and 2 of its SMILES, and one step's rate isn't a film's etch rate. The functionals' values are def2-TZVPD single points by PySCF 2.15.1, in SMD water unless another continuum is named, on B3LYP-D4's structures, which a learned potential proposed, and with B3LYP-D4's vibrations. Any CCSD(T) is Psi4 1.11's DLPNO, with MP2's correction to the basis limit and ωB97M-V's solvation. The separate reactants are the cluster alone, and the etchant with its waters, each at 1 mol/L but for water, which is pure.", "Against eight measured equilibria, ωB97M-V's net reactions are 28 kJ/mol (109%) too favourable for the four in which HF replaces a borate's OH, and 6 (47%) off on average for the rest.", {"for": ["HF"], "about": "Against the NBS tables (Wagman et al., J. Phys. Chem. Ref. Data 11, Suppl. 2, 1982), ωB97M-V in SMD hydrates a lone HF 14 kJ/mol (43%) too weakly, and a water 4 kJ/mol (16%) too strongly, which by itself makes the side with HF too high."}], "members": [{"member": "water", "ωB97M-V": -7.1, "PBE0-D3(BJ)": -5.4, "r²SCAN-D4": -4.8, "LC-ωPBE-D3(BJ)": -6.7, "CCSD(T)": -2.0, "ωB97M-V in C-PCM": -2.3}, {"member": "HF", "ωB97M-V": -31.3, "PBE0-D3(BJ)": -28.5, "r²SCAN-D4": -31.0, "LC-ωPBE-D3(BJ)": -32.2, "CCSD(T)": -22.8, "ωB97M-V in C-PCM": -22.8}, {"member": "H₃PO₄", "ωB97M-V": -10.6, "PBE0-D3(BJ)": -11.0, "r²SCAN-D4": -8.2, "LC-ωPBE-D3(BJ)": -12.6, "CCSD(T)": -6.1, "ωB97M-V in C-PCM": -0.7}, {"member": "HCl", "ωB97M-V": -60.9, "PBE0-D3(BJ)": -64.1, "r²SCAN-D4": -59.5, "LC-ωPBE-D3(BJ)": -58.3, "CCSD(T)": -54.7, "ωB97M-V in C-PCM": -52.4}, {"member": "H₂O₂, keeping its O–O bond", "ωB97M-V": 13.8, "PBE0-D3(BJ)": 15.0, "r²SCAN-D4": 11.4, "LC-ωPBE-D3(BJ)": 16.1, "CCSD(T)": 18.4, "ωB97M-V in C-PCM": 18.3}], "agreement": {"margin": 4.0, "all methods": {"on_each_member's_sign": {"agree": 3, "disagree": 0, "too_close_to_tell": 2}, "on_each_pair's_order": {"agree": 9, "disagree": 0, "too_close_to_tell": 1}}, "PBE0-D3(BJ) against ωB97M-V": {"on_each_member's_sign": {"agree": 5, "disagree": 0}, "on_each_pair's_order": {"agree": 9, "disagree": 0, "too_close_to_tell": 1}, "mean_difference": 0.42, "mean_absolute_difference_as_percent_of_the_mean_size": 7.5, "mean_absolute_difference_in_changes_between_members_as_percent_of_their_mean_size": 8.1}, "r²SCAN-D4 against ωB97M-V": {"on_each_member's_sign": {"agree": 5, "disagree": 0}, "on_each_pair's_order": {"agree": 9, "disagree": 0, "too_close_to_tell": 1}, "mean_difference": 0.8, "mean_absolute_difference_as_percent_of_the_mean_size": 7.1, "mean_absolute_difference_in_changes_between_members_as_percent_of_their_mean_size": 6.7}, "LC-ωPBE-D3(BJ) against ωB97M-V": {"on_each_member's_sign": {"agree": 5, "disagree": 0}, "on_each_pair's_order": {"agree": 9, "disagree": 0, "too_close_to_tell": 1}, "mean_difference": 0.48, "mean_absolute_difference_as_percent_of_the_mean_size": 6.6, "mean_absolute_difference_in_changes_between_members_as_percent_of_their_mean_size": 7.1}, "CCSD(T) against ωB97M-V": {"on_each_member's_sign": {"agree": 4, "disagree": 0, "too_close_to_tell": 1}, "on_each_pair's_order": {"agree": 9, "disagree": 0, "too_close_to_tell": 1}, "mean_difference": 5.78, "mean_absolute_difference_as_percent_of_the_mean_size": 23.4, "mean_absolute_difference_in_changes_between_members_as_percent_of_their_mean_size": 5.5}, "ωB97M-V in C-PCM against ωB97M-V": {"on_each_member's_sign": {"agree": 3, "disagree": 0, "too_close_to_tell": 2}, "on_each_pair's_order": {"agree": 9, "disagree": 0, "too_close_to_tell": 1}, "mean_difference": 7.24, "mean_absolute_difference_as_percent_of_the_mean_size": 29.3, "mean_absolute_difference_in_changes_between_members_as_percent_of_their_mean_size": 8.4}}}]}